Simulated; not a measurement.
{"material": "amorphous Sb₃₂As₂₁Te₄₇", "nominal_atomic_percent": {"As": 21.0, "Sb": 32.0, "Te": 47.0}, "how_its_cells_were_made": "A learned potential (a NEP) cooled 6 melts of about 100 atoms (starting temperature 1200 K) at 0.7 to 2.1 K/ps, under 0.3 GPa, and another, PET-MAD, annealed them. VASP, in r²SCAN+rVV10 without spin, then relaxed each glass's atoms and volume at 0 K. The melts were cooled under a load, which was chosen to bring six trial glasses near their measured densities. So fast a quench leaves more disorder than a real glass has, and the composition may really crystallise or unmix.", "remarks": ["Some of these results are doubtful; see the notes after them."], "cells": 5, "density": {"method": "The volume that VASP's r²SCAN+rVV10 gave after the learned potential's quench.", "known_error": "It was about 4% under the measured density in 32 chalcogenide glasses and films.", "g_per_cm3": 5.81}, "thermal_conductivity": {"method": "Calculated by the harmonic theory of Allen and Feldman, in r²SCAN+rVV10 without spin, by our plane-wave PAW DFT code. That relaxed each cell's atoms again at its volume, to 0.003 eV/Å, and found its force constants by perturbation theory, at 300 eV and Γ. They were interpolated to 4×4×4 wavevectors, with the long-ranged forces of the Born charges. Those forces are left out in cells 2, 3, 4 and 5, where the filled and empty levels at that k-point, which may be a defect's, lie within 0.5 eV, and the levels there are smeared by 0.05 eV. A mode's diffusivity sums its couplings to the others by the heat flux, and we gave that sum's delta function a Gaussian's standard deviation of 0.28 to 0.3 meV, which is four spacings of the lower half of the modes. The modes have Bose–Einstein statistics, and the structure is frozen at every temperature. Anharmonicity, the long free paths of sound waves, any electrons' heat and a film's interfaces are left out.", "known_error": "It usually reads low, and it failed its check on changes. For about 35 chalcogenide glasses and films at room temperature, it gave a median of about 0.75 of the measured value, and 0.6 to 1.15 for eight in ten. Most bulk selenides read about 0.7, as did Ge₂Sb₂Te₅, the best-measured film, while one laboratory's films and two Te-rich glasses mostly read high. It followed the changes among bulk Ge–Ga–Se glasses, but among like tellurides it did worse than assuming none. Other temperatures are unchecked, and many such glasses soften or crystallise below 600 K.", "numerical_tests": "In tests on about ten chalcogenide cells, another k-point moved the value at 300 K by up to 4%, and the recommended 500 eV by about 1% at most. Leaving out the Born charges' forces lowered it by 2 to 6%. VASP's force constants, with our own sum, gave 7% more in one cell. Twice the atoms moved GeSe₂'s by −1 ± 3%.", "cautions": ["Some of these results are doubtful; see the notes after them."], "at_300_k_w_per_m_k": 0.158, "its_standard_error_over_the_cells": 0.006, "by_cell_at_300_k_w_per_m_k": {"1": 0.142, "2": 0.15, "3": 0.16, "4": 0.16, "5": 0.176}, "thermal_diffusivity_at_300_k_mm2_per_s": 0.128, "by_temperature_w_per_m_k": {"100 K": 0.148, "150 K": 0.154, "200 K": 0.156, "250 K": 0.157, "300 K": 0.158, "400 K": 0.158, "500 K": 0.158, "600 K": 0.159}, "notes_on_the_results": {"cautions": ["In cells 3 and 4, some interpolated modes away from Γ are imaginary, and are left out."]}}, "minimum_thermal_conductivity": {"method": "Cahill and Pohl's formula, for comparison, with the speeds of sound from Voigt's averages of VASP's r²SCAN+rVV10 elastic constants. For those a learned potential proposed how the ions follow a strain.", "known_error": "It reads high. For about 35 chalcogenides, the value at 300 K was a median 1.3 times the measured one, and 1.1 to 2.1 for eight in ten. Such cells' Young's moduli average about 14% under the measured ones, so the speeds are probably a little low.", "longitudinal_and_transverse_speeds_km_per_s": [2.36, 1.27], "at_300_k_w_per_m_k": 0.26, "at_high_temperature_w_per_m_k": 0.27}, "thermodynamics": {"method": "Our harmonic sums over the same r²SCAN+rVV10 modes of our DFT code, at constant volume.", "known_error": "They weren't checked against measurements. They leave out anharmonicity, expansion, the glass transition and the configurational entropy.", "heat_capacity_j_per_g_k": {"100 K": 0.177, "150 K": 0.197, "200 K": 0.205, "250 K": 0.209, "300 K": 0.212, "400 K": 0.214, "500 K": 0.215, "600 K": 0.216}, "vibrational_entropy_at_300_k_j_per_k_and_mole_of_atoms": 48.3, "zero_point_energy_mev_per_atom": 18.8}, "vibrations": {"method": "Our sums over the same harmonic r²SCAN+rVV10 modes and Allen–Feldman diffusivities of our DFT code, with the cells pooled. A participation ratio is 1 where all atoms share a mode's energy equally.", "known_error": "They weren't checked against measurements. In four cells of various glasses, VASP's wavenumbers agreed within about 5 cm⁻¹ (root mean square). So small a cell describes the lowest band poorly, and overstates a localised mode's participation ratio.", "columns": ["per cent of the modes", "their mean diffusivity in mm²/s", "per cent of the conductivity at 300 K", "their mean participation ratio at Γ", "per cent of the infrared intensity at Γ, by the Born charges of cell 1"], "by_wavenumber_per_cm": {"0 to 20": [3.1, 0.508, 12.8, 0.39, 1.4], "20 to 40": [11.7, 0.286, 26.9, 0.48, 4.4], "40 to 60": [15.8, 0.199, 25.1, 0.48, 8.6], "60 to 80": [15.3, 0.139, 16.9, 0.45, 14.0], "80 to 100": [10.6, 0.092, 7.7, 0.33, 12.1], "100 to 120": [6.3, 0.056, 2.8, 0.2, 15.5], "120 to 140": [7.7, 0.049, 2.9, 0.21, 13.7], "140 to 160": [9.7, 0.039, 2.9, 0.19, 15.9], "160 to 180": [7.2, 0.024, 1.3, 0.14, 7.5], "180 to 200": [6.7, 0.012, 0.6, 0.08, 5.1], "200 to 220": [3.1, 0.004, 0.1, 0.05, 0.6], "220 to 240": [2.5, 0.002, 0.0, 0.04, 1.0], "240 to 260": [0.3, 0.0, 0.0, 0.03, 0.0], "260 to 280": [0.1, 0.0, 0.0, 0.02, 0.0]}}, "notes_on_the_results": {"remarks": ["2 of the 6 melts showed Bragg peaks at first, and ended amorphous only when cooled again, faster.", "1 of the 6 melts ended with crystallites or stacked layers, and is left out."]}, "run_times": ["r²SCAN+rVV10 relaxation, perturbation theory with a field and Allen–Feldman sums in our DFT code (102 atoms): 4,032 s on 16 vCPUs (AMD EPYC).", "r²SCAN+rVV10 relaxation, perturbation theory and Allen–Feldman sums in our DFT code, 4 runs (98 to 102 atoms): 1,066 to 2,937 s each on 16 vCPUs (AMD EPYC)."]}